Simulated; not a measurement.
{"formula": "Pd7InSn2", "space_group": "I4/mmm", "property": "optical response and colour of a metal", "method": {"name": "r²SCAN", "program": "dft", "known_error": "In our tests on 21 metals, its reflectance near 633 nm missed the measured one by 4 percentage points in the median, but by 19 to 28 in copper, TiN and AuAl₂, and in an earlier test by 38 in VN."}, "notes": ["The spectrum is that of independent particles, without local fields or spin–orbit coupling. The free electrons' damping isn't calculated, but taken as 0.1 eV. The transitions between bands are smeared by 0.1 eV, and their lifetimes, which would smooth peaks and dips, are left out.", "A reflectance is a flat surface's at normal incidence, and the colour is that of its mirror reflection in daylight. They and ε are means over polarisations. The film is free-standing and has that mean ε, and the sunlight is AM1.5G. The sphere is far smaller than the wavelength, and a value for a range is a mean over photon energy.", "The lowest plasmon is taken as the first energy at which ε₁ rises through zero with an ε₂ under 2, or under 5 if that zero is sharp."], "values": {"unscreened_plasma_energy_of_free_electrons_eV": 5.36, "least_unscreened_plasma_energy_over_polarisations_eV": 4.94, "polarisation_of_plasmon_and_onset": "along c", "lowest_plasmon_eV": null, "interband_onset_eV": null, "reflectance_percent": {"450 nm": 56, "550 nm": 61, "633 nm": 64, "650 nm": 64}, "permittivity_at_633_nm": {"ε1": -9.1, "ε2": 19}, "interband_ε2": {"0.5 eV": 84, "0.75 eV": 27, "1 eV": 23, "1.25 eV": 24, "1.5 eV": 24, "2 eV": 18, "3 eV": 8.9, "5 eV": 5.0}, "plasmonic_quality_−ε1/ε2_at_633_nm": 0.49, "colour_CIELAB": {"L*": 83, "a*": 0, "b*": 5, "C*": 5}, "sunlight_absorbed_by_an_opaque_piece_percent": 34, "daylight_through_a_10_nm_film_percent": 28, "width_of_hyperbolic_range_eV": 0.0, "absorption_of_a_small_sphere_in_water_um2_per_um3": {"400 to 700 nm": 21, "700 to 1350 nm": 4.9}, "mean_interband_ε2_from_800_to_2500_nm": 30}, "structure": {"cell": {"a": 4.076, "c": 21.517}, "sites": [["Pd", "2a", 0, 0, 0], ["Pd", "4d", 0, 0.5, 0.25], ["Pd", "8g", 0, 0.5, 0.0904], ["In", "2b", 0, 0, 0.5], ["Sn", "4e", 0, 0, 0.1696]], "relaxed_in": "r²SCAN", "starting_structure": "a calculated one from the Alexandria database"}, "ground_state": {"method": "r²SCAN", "program": "dft", "energy_above_hull_meV_per_atom": 72, "magnetic_order": "none"}, "notes_on_the_results": {"notes": ["The free electrons' plasma energy is 5.36 eV (4.9 across c and 6.1 along c). The plasmon is given for light polarised along c, where the crystal conducts best. That polarisation's ε₁ first rises through zero at 8.00 eV, but with an ε₂ of 2.5 that is too damped to count as a plasmon. With such a loss a zero counts only if its width is under a fifth of its energy, and this one's width is 3.52 eV. That polarisation has no plasmon up to 24 eV.", "For light polarised along c, the ε₂ of the transitions between bands is already over 1 at 0.3 eV, the lowest energy that is looked at, so no onset is given.", "The absorption of a small sphere of it in water has no strong, clear peak between 0.5 and 5 eV, but rises to 86 μm² per μm³ by 5 eV. The sphere's plasmon needs ε₁ near −3.5 and a small ε₂.", "From 6.68 eV to 8 eV, the highest that is looked at, ε₁ is negative for one polarisation and positive for another. But to count as hyperbolic it has to be larger in size than ε₂ in both, and no such range is 0.05 eV wide. Within that stretch it comes nearest at 7.41 eV, where ε is 0.45 + 2.9i across c and −0.47 + 3.0i along c."]}, "run_times": {"this_property": ["r²SCAN single point with independent-particle optics (10 atoms, 324 k-points, 162-point k-mesh for the optics, 173 bands, k·p interpolation between the k-points): 2.8 min on 4 vCPUs (Intel Xeon)."]}}